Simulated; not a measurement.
{"formula": "Sm3MnAlS7", "space_group": "P6_3", "property": "magnetic ground state among collinear orders", "method": {"name": "r²SCAN", "program": "our DFT code", "known_error": "On insulators without a U in our tests, it told rightly whether a magnet has a net moment or is an antiferromagnet in 124 of 135, missed measured ordered moments by 0.4 μB on average, and gave an order to 9 of 22 that really have none. Its competing phases and elements may have used one too. Put on one zero, their energies agreed within 0.13 meV per atom in nine of ten, but about one magnetic run in fifty ended in another state."}, "notes": ["The moments are spins alone, and a site's is that within a sphere whose radius is about 0.4 of its atom's shortest bond.", "Sm is calculated as trivalent, with its 4f electrons held in the core, so their moment and levels are left out. Its PAW file is pslibrary's, regenerated with an added f projector that was set by agreement with VASP.", "Sm's empty 4f level may really lie below the conduction band, and narrow the gap."], "caution": "Some of these results are doubtful; see the notes after them.", "values": {"magnetic_order_without_4f_moments": "antiferromagnetic", "kind_of_order_is_decided_in_this_method": true, "net_moment_without_4f_moments_μB_per_formula_unit": 0.0, "site_moments_without_4f_moments_μB": {"Mn": [4.2, -4.2]}, "list_of_orders": [{"order": "the ground state's order (spins opposed in all of the Mn–Mn pairs at 3.10 Å and none at 9.84 Å)", "energy_meV_per_magnetic_atom": -89}, {"order": "spins opposed in all of the Mn–Mn pairs at 3.10 Å and 2/3 at 9.84 Å", "energy_meV_per_magnetic_atom": -89}, {"order": "spins opposed in half of the Mn–Mn pairs at 3.10 Å and none at 9.84 Å", "energy_meV_per_magnetic_atom": -47}, {"order": "spins opposed in half of the Mn–Mn pairs at 3.10 Å and 2/3 at 9.84 Å", "energy_meV_per_magnetic_atom": -47}, {"order": "parallel spins", "energy_meV_per_magnetic_atom": 0}]}, "structure": {"cell": {"a": 9.856, "c": 6.156}, "sites": [["Sm", "6c", 0.15, 0.3784, 0], ["Mn", "2a", 0, 0, 0.3104], ["Al", "2b", "1/3", "2/3", 0.4221], ["S", "2b", "1/3", "2/3", 0.784], ["S", "6c", 0.0954, 0.5745, 0.2715], ["S", "6c", 0.0991, 0.2397, 0.5751]], "relaxed_in": "r²SCAN", "starting_structure": "a calculated one from the Materials Project"}, "ground_state": {"method": "r²SCAN", "program": "our DFT code", "energy_above_hull_meV_per_atom": 0}, "notes_on_the_results": {"notes": ["By their coarse meshes of k-points, the list's energies can be several meV off.", "Spins are opposed in all of the Mn–Mn pairs at 3.08 Å. The spins form alternating (001) layers, 3.1 Å apart.", "This is the lowest state found from six collinear starts. The list's distances and energies, per Mn, are from rougher runs with fewer k-points, on the structure relaxed from parallel spins. With the two compared states relaxed and with the full k-points, this state lies 92 meV per Mn below parallel spins. The list leaves out further states, from −0.6 up.", "Without a U, the gap in r²SCAN of a compound with moments on an open d shell can be several times too narrow."]}}